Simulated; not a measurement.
{"formula": "Lu2GaSbO7", "space_group": "Imma", "property": "electric field gradients and quadrupole couplings", "method": {"name": "r²SCAN", "program": "dft", "known_error": "In our tests on 74 crystals, 83 quadrupole couplings of various elements lay typically 10% from the measured ones, and within 25% four times in five, though small ones can be far off."}, "notes": ["The gradients are for atoms at rest. Vzz is the tensor's principal value of largest size. A coupling is the size of eQVzz/h, for the isotope's tabulated quadrupole moment Q (Stone, IAEA, INDC(NDS)-0833, 2021). A site's number counts its element's sites in the structure's order.", "Spin–orbit coupling is left out, which can move the gradients at and beside Lu and Sb. In our tests it moved some heavy elements' by next to nothing, and Bi's in Bi₂Se₃ by over half.", "The remaining notes are on the crystal's structure and ground state.", "The gap in r²SCAN is typically 20 to 30% too narrow, by our tests."], "caution": "Some of these results are doubtful; see the notes after them.", "values": {"sites": {"Lu1": {"Vzz_1e21_V_per_m2": -18.4, "asymmetry": 0.45, "isotope": "175Lu", "quadrupole_coupling_size_MHz": 1555, "highest_NQR_line_MHz": 326}, "Lu2": {"Vzz_1e21_V_per_m2": -30.1, "asymmetry": 0.25, "isotope": "175Lu", "quadrupole_coupling_size_MHz": 2539, "highest_NQR_line_MHz": 540}, "Ga": {"Vzz_1e21_V_per_m2": -5.98, "asymmetry": 0.82, "isotope": "69Ga", "quadrupole_coupling_size_MHz": 24.7, "highest_NQR_line_MHz": 13.7}, "Sb": {"Vzz_1e21_V_per_m2": 14.2, "asymmetry": 0.33, "Vzz_axis": "along b", "isotope": "121Sb", "quadrupole_coupling_size_MHz": 186, "highest_NQR_line_MHz": 54.7}, "O1": {"Vzz_1e21_V_per_m2": 0.28, "asymmetry": 0.78, "isotope": "17O", "quadrupole_coupling_size_MHz": 0.172, "highest_NQR_line_MHz": 0.047}, "O2": {"Vzz_1e21_V_per_m2": -6.43, "asymmetry": 0.57, "isotope": "17O", "quadrupole_coupling_size_MHz": 3.98, "highest_NQR_line_MHz": 1.13}, "O3": {"Vzz_1e21_V_per_m2": -4.5, "asymmetry": 0.37, "isotope": "17O", "quadrupole_coupling_size_MHz": 2.78, "highest_NQR_line_MHz": 0.814}, "O4": {"Vzz_1e21_V_per_m2": 6.5, "asymmetry": 0.79, "isotope": "17O", "quadrupole_coupling_size_MHz": 4.02, "highest_NQR_line_MHz": 1.1}}}, "structure": {"cell": {"a": 7.075, "b": 7.208, "c": 10.073}, "sites": [["Lu", "4a", 0, 0, 0], ["Lu", "4c", 0.25, 0.25, 0.25], ["Ga", "4d", 0.25, 0.25, 0.75], ["Sb", "4b", 0, 0, 0.5], ["O", "4e", 0, 0.25, 0.1264], ["O", "4e", 0, 0.25, 0.4171], ["O", "4e", 0, 0.25, 0.8352], ["O", "16j", 0.2071, 0.0371, 0.6261]], "relaxed_in": "r²SCAN", "starting_structure": "a guess, made by putting other elements into another crystal's structure, and relaxing or resizing it with learned potentials"}, "ground_state": {"method": "r²SCAN", "program": "dft", "energy_above_hull_meV_per_atom": 12, "magnetic_order": "none"}, "notes_on_the_results": {"notes": ["By Löwdin's projections, Sb's p orbital along the axis of Vzz holds 0.57 electrons, and the two across it 0.59 each on average. These counts move charge from anions to cations, so they compare only between sites with like neighbours, and to about 0.03 electron. In our tests an imbalance of under 0.2 electron followed the gradient poorly.", "Where the asymmetry is near 1, Vzz's sign and axis say little."]}, "run_times": {"this_property": ["r²SCAN single point with electric field gradients (22 atoms, 144 k-points): 41 s on 4 vCPUs (Intel Xeon).", "r²SCAN single point (22 atoms, 144 k-points): 68 s on 4 vCPUs (Intel Xeon).", "Together these used 7.3 vCPU-minutes."]}}